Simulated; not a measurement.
{"formula": "LiAlSiO4·H2O", "space_group": "Pna2_1", "property": "electric field gradients and quadrupole couplings", "method": {"name": "r²SCAN", "program": "dft", "known_error": "In our tests on 74 crystals, 83 quadrupole couplings of various elements lay typically 10% from the measured ones, and within 25% four times in five, though small ones can be far off."}, "notes": ["The gradients are for atoms at rest. Vzz is the tensor's principal value of largest size. A coupling is the size of eQVzz/h, for the isotope's tabulated quadrupole moment Q (Stone, IAEA, INDC(NDS)-0833, 2021). A site's number counts its element's sites in the structure's order.", "Our tests had no ²H. Where water or a CH₃, NH₃ or NH₄ group turns, a measured coupling is an average, and can be far smaller.", "The remaining notes are on the crystal's structure and ground state.", "The gap in r²SCAN is typically 20 to 30% too narrow, by our tests."], "caution": "Some of these results are doubtful; see the notes after them.", "structure": {"cell": {"a": 10.465, "b": 8.122, "c": 4.962}, "sites": [["Li", "4a", 0.1907, 0.1857, 0], ["Al", "4a", 0.1549, 0.5852, 0.0061], ["H", "4a", -0.019, 0.0471, 0.123], ["H", "4a", 0.0255, 0.8307, 0.3732], ["Si", "4a", 0.1441, 0.3751, 0.5072], ["O", "4a", 0.0042, 0.6662, 0.069], ["O", "4a", 0.0233, 0.0816, 0.9578], ["O", "4a", 0.1724, 0.3989, 0.1866], ["O", "4a", 0.184, 0.5447, 0.6639], ["O", "4a", 0.2305, 0.2245, 0.6222]], "relaxed_in": "r²SCAN", "starting_structure": "a measured one from the Crystallography Open Database"}, "values": {"sites": {"Li": {"Vzz_1e21_V_per_m2": 0.039, "asymmetry": 0.26, "isotope": "7Li", "quadrupole_coupling_size_MHz": 0.038, "highest_NQR_line_MHz": 0.019}, "Al": {"Vzz_1e21_V_per_m2": -0.72, "asymmetry": 0.38, "Vzz_axis": "at 18° to its shortest bond (to O)", "isotope": "27Al", "quadrupole_coupling_size_MHz": 2.54, "highest_NQR_line_MHz": 0.742}, "H1": {"Vzz_1e21_V_per_m2": 3.79, "asymmetry": 0.11, "isotope": "2H", "quadrupole_coupling_size_MHz": 0.262, "highest_NQR_line_MHz": 0.204}, "H2": {"Vzz_1e21_V_per_m2": 3.91, "asymmetry": 0.09, "isotope": "2H", "quadrupole_coupling_size_MHz": 0.27, "highest_NQR_line_MHz": 0.209}, "Si": {"Vzz_1e21_V_per_m2": -0.68, "asymmetry": 0.46}, "O1": {"Vzz_1e21_V_per_m2": 6.08, "asymmetry": 0.38, "isotope": "17O", "quadrupole_coupling_size_MHz": 3.76, "highest_NQR_line_MHz": 1.1}, "O2": {"Vzz_1e21_V_per_m2": -13.8, "asymmetry": 0.87, "isotope": "17O", "quadrupole_coupling_size_MHz": 8.56, "highest_NQR_line_MHz": 2.31}, "O3": {"Vzz_1e21_V_per_m2": 5.57, "asymmetry": 0.64, "isotope": "17O", "quadrupole_coupling_size_MHz": 3.45, "highest_NQR_line_MHz": 0.968}, "O4": {"Vzz_1e21_V_per_m2": 5.56, "asymmetry": 0.64, "isotope": "17O", "quadrupole_coupling_size_MHz": 3.44, "highest_NQR_line_MHz": 0.966}, "O5": {"Vzz_1e21_V_per_m2": 6.29, "asymmetry": 0.46, "isotope": "17O", "quadrupole_coupling_size_MHz": 3.89, "highest_NQR_line_MHz": 1.12}}}, "ground_state": {"method": "r²SCAN", "program": "dft", "energy_above_hull_meV_per_atom": 5, "magnetic_order": "none"}, "notes_on_the_results": {"notes": ["By Löwdin's projections, Al's p orbital along the axis of Vzz holds 0.40 electrons, and the two across it 0.38 each on average. These counts move charge from anions to cations, so they compare only between sites with like neighbours, and to about 0.03 electron. In our tests an imbalance of under 0.2 electron followed the gradient poorly.", "Where the asymmetry is near 1, Vzz's sign and axis say little."]}, "run_times": {"this_property": ["r²SCAN single point with electric field gradients (40 atoms, 96 k-points): 11 s on 16 vCPUs (AMD EPYC).", "r²SCAN single point (40 atoms, 96 k-points): 17 s on 16 vCPUs (AMD EPYC).", "Together these used 7.5 vCPU-minutes."]}}